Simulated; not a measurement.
{"formula": "ZrFe4Zn", "space_group": "F-43m", "property": "plasma frequency and Fermi velocity", "method": {"name": "r²SCAN", "program": "The DFT code and BoltzTraP2 26.3.1", "known_error": "In our tests on 28 metals, its plasma frequencies missed the measured ones by 13% in the median and were mostly too high, most of all in the magnets Fe and FeSn, at 1.7 and 2.6 times the measured."}, "notes": ["BoltzTraP2 interpolated the bands from 220 irreducible k-points. The sums over the Fermi surface are at 300 K, without spin–orbit coupling. The plasma frequency is Drude's, unscreened. All electrons are taken to have one mean free path λ, which isn't calculated. Correlations that make electrons heavier are left out.", "These are the figures of the magnetic order that is given, and can change much with that order.", "The remaining notes are on the crystal's structure and ground state.", "r²SCAN puts the magnetic metals Cr, Fe and Co too low in energy beside many of their compounds, so one that has been made can seem unstable, most of all where that element is among its competing phases.", "r²SCAN can give a metal moments that are too large, or that the real one lacks, and can choose the wrong order."], "structure": {"cell": {"a": 6.912}, "sites": [["Zr", "4a", 0, 0, 0], ["Fe", "16e", 0.6254, 0.6254, 0.6254], ["Zn", "4c", 0.25, 0.25, 0.25]], "relaxed_in": "r²SCAN", "starting_structure": "a calculated one from the Open Quantum Materials Database"}, "values": {"plasma_frequency_eV": 3.46, "rms_fermi_velocity_1e5_m_per_s": 2.12, "resistivity_times_mean_free_path_1e-16_ohm_m2": 11.4, "spin_polarisation_of_current_percent": 34}, "ground_state": {"method": "r²SCAN", "program": "dft", "energy_above_hull_meV_per_atom": 93, "magnetic_order": "ferrimagnetic"}, "notes_on_the_results": {"notes": ["The mean plasma frequency is 2.83 eV for the majority spin and 1.99 eV for the minority spin, which add in squares. In these sums the two spins have 0.21 and 1.19 states per eV and atom, with root-mean-square velocities of 4.43 and 1.33 × 10⁵ m/s. With one relaxation time, the current's spin polarisation is 34%, in favour of the majority spin."]}, "run_times": {"this_property": ["r²SCAN single point with band energies, 2 runs (6 atoms, 10×10×10 k-mesh, spin-polarised): 13 s (bands at 45 k-points) and 22 s (bands at 104 k-points) on 4 vCPUs (AMD EPYC).", "r²SCAN single point with band energies, 3 runs (6 atoms, 10×10×10 k-mesh, spin-polarised): from 12 s (bands at 220 k-points) to 20 s (bands at 320 k-points) on 16 vCPUs (AMD EPYC), summing to 48 s.", "BoltzTraP2, band interpolation and Boltzmann transport, 3 runs (6 atoms, 15 bands): from 10 s (104 irreducible k-points) to 12 s (220 irreducible k-points) on 4 vCPUs, summing to 33 s.", "Together these used 17 vCPU-minutes."]}}